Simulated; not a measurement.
{"formula": "YTiSi", "space_group": "P4/nmm", "property": "phonon-limited electrical resistivity", "method": {"name": "An attempt at harmonic phonons and their coupling to the electrons by linear response in r²SCAN, without spin–orbit coupling, and then at the Boltzmann equation, whose result our own script scales to the converged plasma energy", "program": "dft", "known_error": "In our tests it gave 0.35 to 1.6 times the measured resistivities of 37 compounds, and typically 0.85 times."}, "notes": ["Spin fluctuations are left out, and if they are strong here they would add to the resistivity.", "The remaining notes are on the crystal's structure and ground state.", "r²SCAN can give a metal moments that are too large, or that the real one lacks, and can choose the wrong order."], "caution": "Some of these results are doubtful; see the notes after them.", "values": {"resistivity_300K_microohm_cm": null}, "structure": {"origin_choice": 2, "cell": {"a": 4.021, "c": 7.678}, "sites": [["Y", "2c", 0.25, 0.25, 0.3485], ["Ti", "2a", 0.75, 0.25, 0], ["Si", "2c", 0.25, 0.25, 0.7644]], "relaxed_in": "r²SCAN", "starting_structure": "a calculated one from the Materials Project"}, "ground_state": {"method": "r²SCAN", "program": "dft", "energy_above_hull_meV_per_atom": 0, "magnetic_order": "ferromagnetic"}, "notes_on_the_results": {"notes": ["No value is given. The ground state has moments, which a run in PBEsol didn't keep, and this calculation is of the crystal without them.", "The run for the linear response has 2.6 times as many states at the Fermi level as the ground state's, so its coupling could be that of another state. Relaxed again, its volume is 0.4% smaller and its cell's proportions change by 2%. The run's numbers follow all the same. They may be far off.", "The DFT code relaxed the crystal again in r²SCAN, where its volume is 0.4% smaller and its cell's proportions change by 2%. Linear response gave its harmonic phonons and their coupling to the electrons, on a mesh that stands for a supercell 11 Å wide. The electrons' smearing of 0.4 eV, with which the phonons were calculated, can hide a weak charge-density wave. For the sums over the Fermi surface, the phonons and their coupling were interpolated onto a much denser mesh.", "By the Boltzmann equation, phonons give a perfect crystal 65.0 μΩ cm at 300 K, as the inverse of its mean conductivity. It is 53.2 in the plane of a and b, and 116 along c.", "Carriers, in r²SCAN: a plasma energy of 2.58 eV, 1.03 states per eV per atom at the Fermi level, and a root mean square speed of 0.23 × 10⁶ m/s. The plasma energy is a root mean square over directions. It is 2.82 in the plane of a and b, and 2.00 along c. The density of states is averaged over much less than 0.1 eV, and a mean over that range differs from it.", "Scattering: λ = 0.38, and λ_tr = 0.41 with each collision counted by how much it turns the current. Half of λ_tr comes from phonons under 22.4 meV. The lifetime, by Drude's formula, is 11.3 fs.", "In μΩ cm, the resistivity is 1207 λ_tr over the square of the plasma energy in eV, times 0.93 for how fully 300 K excites the phonons, and times 0.94 for the rest: the current favours the states that scatter least, and the bands change within kT of the Fermi level. With only the temperature and the phonons' excitation changed, as in Ziman's formula, it rises by 0.383% per K at 300 K, and falls to 7.7 μΩ cm at 77 K, where that formula errs high. Half of the resistivity at 77 K comes from phonons under 17.5 meV.", "The mean free path, weighted by the current, is 3.18 nm. A square wire 8 nm wide along a, the best of three directions at right angles, would have 68.0 μΩ cm, if its walls scatter every electron diffusely. Wires in other directions may differ: in our two tests on cubic metals, they gave up to 7% more in NiAl, and about twice as much in ReO₃.", "By Drude's formula, the resistivity is scaled from the plasma energy on the Fermi surface's mesh to the converged one. The mean free path isn't scaled, and its change with the mesh isn't given. With an eighth of the points on the mesh for the Fermi surface, the resistivity comes out 1% lower, and changes by up to 11% along single directions, and the wire's differs by 7%. That is usually mostly the coarser mesh's own error, and no error bar. The density of states on the mesh for the Fermi surface is 4% below the converged one, so λ is probably about as much too low. The figure that is given for the states at the Fermi level is the converged one, and not the mesh's. The phonons' own mesh wasn't refined. At q = (0, 0, 0.5), q = (0.5, 0, 0.5) and q = (0.5, 0.5, 0.5) in the reciprocal axes of the cell that is given, where a distortion would double the primitive cell, the phonons are merely interpolated, so an instability there could be missed."]}, "run_times": {"this_property": ["r²SCAN single point, 2 runs (6 atoms): 6 s (64 k-points) and 11 s (720 k-points) on 4 vCPUs (AMD EPYC).", "r²SCAN relaxation (6 atoms, 294 k-points, 5 steps): 11 s on 4 vCPUs (AMD EPYC).", "r²SCAN DFPT electron–phonon coupling with its ground state, Boltzmann resistivity and Eliashberg equations (6 atoms, 216 k-points, 8-point q-mesh, 4,096-point fine k- and q-mesh): 9.9 min on 16 vCPUs (AMD EPYC).", "Together these used 2.7 vCPU-hours."]}}